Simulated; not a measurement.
{"formula": "KBi2CuS4", "space_group": "Cmc2_1", "property": "point defect", "of": {"defect": "Ba on K's site"}, "method": {"name": "HSE06 supercell at one k-point, with the atoms held where r²SCAN left them after a search in PBEsol, and corrected for its size", "program": "VASP 6.6.1, with our DFT code for the band gap and the permittivities, and pydefect 0.10.1 for the correction"}, "notes": ["Only the nearest neighbours are listed, so longer bonds may be left out.", "A shallow level's depth isn't the hybrid's own, since the model takes its mass and permittivity from the study in r²SCAN.", "The remaining notes are on the crystal's structure and ground state.", "The ground state's two gaps alone don't show whether spin–orbit coupling has inverted the bands.", "r²SCAN puts Cu's and Ag's filled d levels too high, so such a compound's gap is typically 0.6 to 1.1 eV too narrow, and can close.", "With spin–orbit coupling a gap in r²SCAN is usually too narrow, unless the bands are inverted, so it needn't be nearer the real one than the gap without."], "caution": "Some of these results are doubtful; see the notes after them.", "structure": {"cell": {"a": 4.022, "b": 13.821, "c": 14.33}, "sites": [["K", "4a", 0, 0.1112, 0], ["Bi", "4a", 0, 0.3493, 0.2098], ["Bi", "4a", 0, 0.3817, 0.827], ["Cu", "4a", 0, 0.1486, 0.5262], ["S", "4a", 0, 0.0158, 0.78], ["S", "4a", 0, 0.2546, 0.373], ["S", "4a", 0, 0.2671, 0.6431], ["S", "4a", 0, 0.4289, 0.0065]], "relaxed_in": "r²SCAN", "starting_structure": "a measured one from the Crystallography Open Database"}, "values": {"host_band_gap_eV": 1.5, "stable_charges": [1, 0], "transition_levels": [{"charges": "+1/0", "above_valence_band_eV": 1.5, "below_conduction_band_eV": 0.0, "kind": "shallow donor"}]}, "ground_state": {"method": "r²SCAN", "program": "our DFT code", "energy_above_hull_meV_per_atom": 1, "magnetic_order": "none"}, "notes_on_the_results": {"notes": ["Charges from +1 to −1 were calculated, in a supercell of 80 atoms whose images lie 12.2 Å apart. There, at one mean-value k-point, away from Γ, VASP relaxed ten defect structures with PBEsol, and then, with r²SCAN, the best at each charge that the defect held. A relaxation stops, often at its first step in the second functional, once it is predicted to gain under 4 meV more in the first or 8 meV in the second, and that gain is counted. One that runs out of steps may have up to 50 meV left. The size correction (after Kumagai and Oba) uses a static permittivity of 30 to over 200 by axis.", "VASP then ran HSE06 on two of the defect's structures and on the perfect cell, with the atoms held. Those are the states that were stable in r²SCAN or might become so, and the hybrid hasn't tested any other charge. The valence-band top is the perfect cell's highest level, moved by r²SCAN's step from its k-point to the true top, and the gap of 1.5 eV is HSE06's by our DFT code. These values leave out spin–orbit coupling, which narrows the ground state's gap by 0.58 eV.", "As the Fermi level rises through the gap, the defect's charge goes from +1 to 0. (+1/0) is shallow: no deeper state of its electron was found, and a hydrogen-like model with a calculated band mass of 0.33 free-electron masses binds it by under 0.01 eV. No negative state was found to be stable in the gap.", "Counting from the valence-band top, the study from r²SCAN's energies, in the same gap, has (+1/0) shallow, under 0.01 eV from the conduction-band bottom by a hydrogen-like model.", "At a charge of +1, it has 7 S at 3.23 to 3.35 Å and 3 Cu at 3.59 to 3.88 Å, where K had 7 S at 3.23 to 3.42 Å and 3 Cu at 3.61 to 3.90 Å.", "In HSE06 some of the charge is in a band at a charge of 0, so that state is left out.", "At a charge of −1 the extra electrons spread widely from each of the search's usual starting structures that settled in PBEsol, whose conduction band lies too low. So four distorted starting structures were relaxed again at a k-point where that band lies 0.12 eV higher. The lowest structure that kept those electrons localised gave no such state back at the usual k-point, with its atoms held. A DX centre isn't ruled out.", "These further numbers aren't settled. A state at a charge of 0 isn't counted, since some of the charge is in a band. If it is counted, then by HSE06's own states, at +1 and 0, (+1/0) lies 0.47 eV inside the conduction band. The energy of so spread an electron depends on the cell. At its one k-point, the perfect crystal's lowest empty level lies 0.59 eV above the conduction-band bottom, and the electron gains up to 0.07 eV by exchange with itself."], "on_the_method": {"known_error": "Twenty donors' levels were 0.13 eV from measured ones on average, but the eight deeper than 0.1 eV were 0.3 off and the worst 1.2."}}, "run_times": {"this_property": ["Our DFT code, r²SCAN single point (16 atoms, 24 k-points): 19 s on 4 vCPUs (AMD EPYC).", "Our DFT code, HSE06 single point (16 atoms, 40 k-points): 87 s on 32 vCPUs (AMD EPYC).", "Our DFT code, r²SCAN single point with band energies (16 atoms, 54 k-points, bands at 4 k-points): 24 s on 4 vCPUs (AMD EPYC).", "Our DFT code, r²SCAN DFPT Γ-point phonons, permittivity and Born charges with their ground state (16 atoms, 80 k-points, 363-point k-mesh for the density and further k-points of its own for the field's response): 12 s on one H100 GPU.", "Our DFT code, r²SCAN DFPT Γ-point phonons with their ground state (16 atoms, 240 k-points): 2.5 min on 16 vCPUs (AMD EPYC).", "pydefect, finite-size charge corrections, 15 runs: 2 to 3 s each on 4 vCPUs (Intel Xeon), summing to 40 s.", "Its runs, timed or not, include those on the perfect crystal, and the semilocal search for the defect's structures."]}}